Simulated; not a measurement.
{"formula": "Cs2Ca2NpS6", "space_group": "C2/m", "property": "Bader charges", "method": {"name": "r²SCAN+rVV10, with Bader's analysis of the density", "program": "our DFT code", "known_error": "In our tests on over 100 crystals, our DFT code's and VASP's mean charges of an element differed by 0.01 e in the median, and by about 0.3 e at most, in perchlorates, where our DFT code's match a calculation with all the electrons."}, "notes": ["A Bader charge is not an oxidation state: in a salt it's usually smaller, and in an alloy it also counts how the atoms share the space.", "Our own script averages the atoms' charges, and gives any maximum of the density on a bond between two like atoms of a non-metal or metalloid to those atoms.", "The values leave out spin–orbit coupling.", "The remaining notes are on the crystal's structure and ground state.", "A partly filled 5f shell has several states in r²SCAN, and a calculation can end in one that is up to 0.1 eV per atom above the lowest, with another gap and another ranking of the magnetic orders.", "The ground state's moments on neptunium are the spins alone, without the orbital moments that spin–orbit coupling brings. The real moments on neptunium, and their order, may be quite different, or they may vanish.", "r²SCAN puts the filled 5f levels of neptunium too high and the empty ones too low, so the real gap may be much wider than r²SCAN's.", "r²SCAN+rVV10 can choose the wrong magnetic order, or give one to a crystal that really has none."], "values": {"mean_charges_e": {"Cs": 0.82, "Ca": 1.51, "Np": 2.04, "S": -1.12}, "mean_basin_volumes_Å3": {"Cs": 37.3, "Ca": 13.5, "Np": 17.2, "S": 33.7}}, "structure": {"cell": {"a": 6.978, "b": 11.98, "c": 8.471, "beta": 107.06}, "sites": [["Cs", "4g", 0, 0.1743, 0], ["Ca", "4h", 0, 0.3338, 0.5], ["Np", "2c", 0, 0, 0.5], ["S", "4i", 0.2387, 0, 0.3215], ["S", "8j", 0.2157, 0.1519, 0.6797]], "relaxed_in": "r²SCAN+rVV10", "starting_structure": "a calculated one from the Alexandria database"}, "ground_state": {"method": "r²SCAN+rVV10", "program": "our DFT code", "energy_above_hull_meV_per_atom": 90, "magnetic_order": "antiferromagnetic"}, "notes_on_the_results": {"notes": ["The basins leave out 5% of the cell, where the density is under 0.001 electrons per bohr³."]}, "run_times": {"this_property": ["Our DFT code, r²SCAN+rVV10 single point with Bader charges (22 atoms, 64 k-points, spin-polarised): 70 s on 16 vCPUs (Intel Xeon)."]}}